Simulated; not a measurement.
{"material": "amorphous Mg₀.₈Si₀.₂O₁.₂ on Si", "family": "amorphous insulators on silicon, germanium and other cubic channels", "design": {"channel": "Si", "host": "Mg", "guest": "Si", "share": 0.2, "nitrogen": 0}, "what": "one cell of amorphous Mg₀.₈Si₀.₂O₁.₂", "formula": "Mg48O72Si12", "method": "Quenched from the melt with the learned potential PET-MAD, which also gave the vibrations, and relaxed with its cell in r²SCAN (our DFT code). The gap with vibrations is from one snapshot, so its difference from the gap at rest is noisy. A gap is at Γ. It passes over one filled level for every 20 anions, and up to as many empty ones that are spread over fewer than ten atoms. The optical permittivity is from r²SCAN in VASP.", "check_against_measurements": {"summary": "This method failed its check, against internal photoemission from one group on 12 channels and photoemission from seven groups on silicon. Between channels, a change in the insulator's conduction edge over the channel's valence edge was 0.68 eV off (root mean square), where 0.5 was allowed and predicting no change gives 0.70. A change of insulator was 0.69 eV off for electrons, against 0.64, and 0.87 for holes, against 0.92. Without silica, both were about twice as far off as predicting no change. Against internal photoemission, the conduction edges of insulators other than silica lay 0.5 eV too low on silicon, on average, and 0.5 eV too high on germanium. Barriers for holes were 0.7 eV too high on average, and Al₂O₃'s and HfO₂'s on silicon 0.9 to 2.3 eV too high. Nine of the alloy channels weren't compared, SiGe among them. The channel's gap, which the barrier for electrons subtracts, is unchecked, as are the density, the permittivity and the bonds.", "properties": {}}, "caveats": ["By our own rule, a cell is partly crystallised if its cations' strongest Bragg peak is over half a perfect crystal's. Glassy ones have 0.15 to 0.4 of it, and some lie between.", "The hybrid's gaps of these glasses can miss those of real films by about 2 eV either way. Silica's is 9.9 eV against a measured 8.9 (Afanas'ev and Stesmans, 2000)."], "quench_ps": 14.4, "partly_crystallised": false, "density_g_cm3": 2.725, "optical_permittivity_zz": 2.603, "gap_ev": {"r2scan": 3.925, "hse06": 4.973, "dielectric_dependent_pbe0": 7.003, "dielectric_dependent_pbe0_with_vibrations": 6.6}, "cations": {"Mg": {"anions_around": 4.562, "median_bond_angstrom": 2.014}, "Si": {"anions_around": 4.0, "median_bond_angstrom": 1.629}}, "largest_force_left_ev_angstrom": 0.026, "structure_from_learned_potential": {"lattice_angstrom": [[11.768, 0.0, 0.0], [0.0, 11.768, 0.0], [0.0, 0.0, 11.768]], "sites_fractional": [["O", 0.367, 0.005, 0.8198], ["Mg", 0.4118, 0.8299, 0.789], ["Mg", 0.8388, 0.9652, 0.914], ["Si", 0.7211, 0.7889, 0.2606], ["O", 0.5556, 0.4894, 0.6213], ["O", 0.3653, 0.2428, 0.9603], ["O", 0.9909, 0.5481, 0.6201], ["O", 0.3602, 0.8941, 0.0759], ["Mg", 0.961, 0.4177, 0.5228], ["O", 0.9312, 0.2337, 0.0889], ["Mg", 0.1488, 0.4047, 0.9189], ["O", 0.6586, 0.2337, 0.0386], ["O", 0.8152, 0.3687, 0.9242], ["Mg", 0.538, 0.0063, 0.8984], ["O", 0.2079, 0.9998, 0.2928], ["O", 0.8407, 0.1339, 0.8348], ["Si", 0.3192, 0.7616, 0.0972], ["Si", 0.5758, 0.3918, 0.245], ["Mg", 0.4818, 0.2506, 0.0912], ["O", 0.2454, 0.4823, 0.3314], ["O", 0.4331, 0.6344, 0.4635], ["O", 0.1146, 0.3513, 0.5776], ["Mg", 0.4591, 0.7446, 0.3504], ["O", 0.0914, 0.561, 0.1744], ["O", 0.9735, 0.1102, 0.6456], ["Mg", 0.9298, 0.2479, 0.9238], ["O", 0.5662, 0.8522, 0.8409], ["O", 0.7903, 0.8102, 0.8843], ["Mg", 0.6936, 0.2369, 0.8715], ["Mg", 0.3555, 0.5595, 0.7526], ["Mg", 0.8033, 0.3453, 0.091], ["Mg", 0.7456, 0.7098, 0.4647], ["O", 0.749, 0.1387, 0.6228], ["Si", 0.9871, 0.5631, 0.0858], ["Mg", 0.9366, 0.8081, 0.3582], ["O", 0.9931, 0.0765, 0.2522], ["Mg", 0.3909, 0.0225, 0.1846], ["Mg", 0.7098, 0.4937, 0.8727], ["O", 0.9304, 0.6889, 0.055], ["Mg", 0.5776, 0.1678, 0.6505], ["O", 0.1833, 0.763, 0.0623], ["O", 0.835, 0.1957, 0.4062], ["Mg", 0.1919, 0.6604, 0.9276], ["Mg", 0.3839, 0.4778, 0.4303], ["Mg", 0.6487, 0.443, 0.4922], ["O", 0.2977, 0.4942, 0.6022], ["O", 0.567, 0.141, 0.8115], ["Si", 0.1423, 0.7988, 0.7574], ["O", 0.8733, 0.499, 0.1352], ["Mg", 0.0368, 0.1079, 0.0902], ["O", 0.8104, 0.6779, 0.2808], ["O", 0.8349, 0.3394, 0.5881], ["O", 0.8305, 0.5755, 0.7959], ["Mg", 0.4852, 0.2184, 0.4175], ["O", 0.6525, 0.6016, 0.9881], ["Mg", 0.7059, 0.2132, 0.3022], ["Mg", 0.1434, 0.5012, 0.6721], ["Mg", 0.493, 0.545, 0.0031], ["Mg", 0.8413, 0.5028, 0.315], ["Mg", 0.9744, 0.2422, 0.3116], ["O", 0.91, 0.7662, 0.5159], ["Mg", 0.8564, 0.9966, 0.1838], ["O", 0.2516, 0.8149, 0.8428], ["O", 0.6883, 0.7166, 0.6205], ["O", 0.6429, 0.2674, 0.4867], ["O", 0.5459, 0.255, 0.261], ["O", 0.2442, 0.193, 0.7166], ["O", 0.2152, 0.5248, 0.8297], ["O", 0.4058, 0.7031, 0.6888], ["Mg", 0.2227, 0.8838, 0.4351], ["Mg", 0.7705, 0.6348, 0.1065], ["O", 0.4136, 0.0767, 0.3462], ["O", 0.718, 0.3834, 0.2434], ["Si", 0.4065, 0.0067, 0.4682], ["O", 0.4787, 0.4839, 0.8357], ["Mg", 0.9314, 0.4525, 0.8289], ["O", 0.0512, 0.7526, 0.85], ["O", 0.4556, 0.2997, 0.6899], ["O", 0.6843, 0.7834, 0.1299], ["O", 0.624, 0.7688, 0.3547], ["O", 0.7217, 0.09, 0.1959], ["O", 0.0363, 0.8592, 0.2363], ["O", 0.1824, 0.3258, 0.06], ["O", 0.5156, 0.0747, 0.0809], ["O", 0.5148, 0.4253, 0.1255], ["Mg", 0.3023, 0.3158, 0.6125], ["O", 0.8037, 0.8919, 0.2981], ["Mg", 0.267, 0.1663, 0.3251], ["O", 0.1862, 0.0991, 0.0114], ["Mg", 0.2481, 0.0303, 0.6883], ["Mg", 0.9761, 0.9321, 0.5893], ["Si", 0.652, 0.0993, 0.0787], ["O", 0.4013, 0.8732, 0.4357], ["O", 0.0374, 0.3237, 0.8229], ["O", 0.9709, 0.4068, 0.3589], ["Mg", 0.2046, 0.6361, 0.2905], ["O", 0.5394, 0.453, 0.3613], ["O", 0.696, 0.0105, 0.9847], ["O", 0.3387, 0.2933, 0.4488], ["O", 0.6535, 0.365, 0.7761], ["O", 0.1652, 0.701, 0.6627], ["Si", 0.2615, 0.2128, 0.0464], ["Mg", 0.9027, 0.6959, 0.882], ["Mg", 0.7083, 0.8308, 0.7394], ["O", 0.7777, 0.5439, 0.4736], ["Mg", 0.0507, 0.6821, 0.5415], ["O", 0.028, 0.5178, 0.962], ["Mg", 0.8274, 0.6001, 0.6326], ["Mg", 0.2678, 0.9571, 0.9478], ["Mg", 0.1768, 0.3641, 0.4253], ["O", 0.0468, 0.9412, 0.4344], ["O", 0.4997, 0.0765, 0.5406], ["O", 0.2809, 0.0174, 0.5281], ["Mg", 0.0828, 0.2335, 0.6897], ["Mg", 0.6493, 0.7771, 0.9657], ["Si", 0.7768, 0.2372, 0.5238], ["O", 0.3394, 0.725, 0.2287], ["Mg", 0.5337, 0.6551, 0.5977], ["O", 0.1763, 0.7201, 0.4347], ["Mg", 0.2996, 0.6686, 0.5551], ["Si", 0.0735, 0.976, 0.3024], ["Si", 0.5332, 0.4085, 0.7309], ["O", 0.1148, 0.9172, 0.6922], ["Mg", 0.0289, 0.8246, 0.0747], ["Mg", 0.393, 0.1819, 0.8084], ["O", 0.9496, 0.9708, 0.0394], ["O", 0.1374, 0.261, 0.3026], ["Si", 0.8525, 0.0869, 0.7043], ["Mg", 0.153, 0.4036, 0.2107], ["O", 0.3282, 0.1835, 0.1643], ["O", 0.8355, 0.9502, 0.7054], ["O", 0.3727, 0.6666, 0.009]]}, "structure_after_r2scan": {"lattice_angstrom": [[11.82, -0.093, -0.193], [-0.093, 11.767, -0.362], [-0.193, -0.362, 11.65]], "sites_fractional": [["O", 0.3667, 0.0039, 0.8204], ["Mg", 0.4073, 0.8285, 0.7985], ["Mg", 0.8431, 0.961, 0.9106], ["Si", 0.7197, 0.7964, 0.2672], ["O", 0.5527, 0.4888, 0.6216], ["O", 0.3638, 0.2405, 0.959], ["O", 0.9938, 0.5479, 0.6086], ["O", 0.3547, 0.8952, 0.0784], ["Mg", 0.9627, 0.4103, 0.5153], ["O", 0.9367, 0.2427, 0.1026], ["Mg", 0.1426, 0.4051, 0.9131], ["O", 0.6654, 0.2341, 0.0417], ["O", 0.8141, 0.3635, 0.9223], ["Mg", 0.5402, 0.0096, 0.8926], ["O", 0.196, 0.0025, 0.298], ["O", 0.8439, 0.1351, 0.8403], ["Si", 0.3183, 0.7609, 0.0968], ["Si", 0.5792, 0.3912, 0.2459], ["Mg", 0.484, 0.2476, 0.0862], ["O", 0.2446, 0.4819, 0.3306], ["O", 0.4305, 0.6363, 0.4645], ["O", 0.1135, 0.3438, 0.5725], ["Mg", 0.4577, 0.7436, 0.3536], ["O", 0.0817, 0.5679, 0.1916], ["O", 0.9718, 0.1015, 0.649], ["Mg", 0.9375, 0.2536, 0.9339], ["O", 0.5663, 0.8517, 0.8401], ["O", 0.792, 0.8021, 0.8804], ["Mg", 0.6962, 0.2367, 0.8736], ["Mg", 0.354, 0.5611, 0.7582], ["Mg", 0.8023, 0.3476, 0.0927], ["Mg", 0.7428, 0.7033, 0.4614], ["O", 0.7528, 0.1428, 0.6257], ["Si", 0.987, 0.5688, 0.0903], ["Mg", 0.9335, 0.808, 0.3624], ["O", 0.9841, 0.0767, 0.2605], ["Mg", 0.4047, 0.0278, 0.1788], ["Mg", 0.7144, 0.4923, 0.8753], ["O", 0.9288, 0.6906, 0.0559], ["Mg", 0.5823, 0.1797, 0.6532], ["O", 0.1814, 0.7535, 0.0643], ["O", 0.8429, 0.2129, 0.4162], ["Mg", 0.1673, 0.6478, 0.9272], ["Mg", 0.3829, 0.4758, 0.4315], ["Mg", 0.6468, 0.4487, 0.4924], ["O", 0.2956, 0.4924, 0.5982], ["O", 0.5661, 0.1429, 0.8104], ["Si", 0.1408, 0.7953, 0.7615], ["O", 0.8717, 0.5039, 0.1319], ["Mg", 0.0378, 0.1092, 0.1009], ["O", 0.8081, 0.6843, 0.2854], ["O", 0.8523, 0.3405, 0.6139], ["O", 0.8311, 0.5596, 0.7861], ["Mg", 0.4848, 0.2211, 0.4163], ["O", 0.656, 0.6035, 0.9888], ["Mg", 0.7103, 0.2186, 0.309], ["Mg", 0.1429, 0.5028, 0.6679], ["Mg", 0.4968, 0.5462, 0.0059], ["Mg", 0.8461, 0.504, 0.3126], ["Mg", 0.9712, 0.2463, 0.2962], ["O", 0.9118, 0.7632, 0.5201], ["Mg", 0.8539, 0.9844, 0.1853], ["O", 0.2488, 0.8148, 0.851], ["O", 0.6887, 0.7109, 0.6175], ["O", 0.6522, 0.2766, 0.4946], ["O", 0.5499, 0.2544, 0.261], ["O", 0.2429, 0.1925, 0.7151], ["O", 0.2143, 0.5186, 0.8261], ["O", 0.4055, 0.7001, 0.6946], ["Mg", 0.225, 0.8854, 0.4287], ["Mg", 0.774, 0.6419, 0.1088], ["O", 0.4088, 0.0767, 0.3433], ["O", 0.7206, 0.3857, 0.2481], ["Si", 0.4075, 0.0123, 0.4665], ["O", 0.4805, 0.4845, 0.8359], ["Mg", 0.8971, 0.4091, 0.7737], ["O", 0.046, 0.749, 0.8461], ["O", 0.4523, 0.2985, 0.6851], ["O", 0.6932, 0.7955, 0.1314], ["O", 0.6214, 0.7666, 0.3524], ["O", 0.729, 0.0927, 0.1978], ["O", 0.0209, 0.8612, 0.2369], ["O", 0.1832, 0.3292, 0.0547], ["O", 0.5228, 0.0748, 0.0739], ["O", 0.5211, 0.4227, 0.1241], ["Mg", 0.2977, 0.3116, 0.609], ["O", 0.801, 0.9004, 0.3153], ["Mg", 0.2641, 0.1667, 0.3173], ["O", 0.1793, 0.1017, 0.0061], ["Mg", 0.245, 0.0274, 0.6892], ["Mg", 0.9746, 0.9268, 0.5938], ["Si", 0.6599, 0.1009, 0.0775], ["O", 0.4052, 0.8778, 0.434], ["O", 0.0292, 0.3186, 0.8178], ["O", 0.9762, 0.41, 0.3519], ["Mg", 0.209, 0.6354, 0.2918], ["O", 0.5382, 0.4544, 0.3625], ["O", 0.7026, 0.011, 0.9799], ["O", 0.3369, 0.2926, 0.4434], ["O", 0.6519, 0.3595, 0.7691], ["O", 0.1667, 0.6946, 0.6649], ["Si", 0.26, 0.2153, 0.043], ["Mg", 0.9013, 0.6845, 0.88], ["Mg", 0.7054, 0.8296, 0.7389], ["O", 0.7808, 0.5379, 0.4704], ["Mg", 0.0536, 0.6802, 0.5362], ["O", 0.043, 0.5271, 0.971], ["Mg", 0.8359, 0.6058, 0.6279], ["Mg", 0.2679, 0.9626, 0.9486], ["Mg", 0.1767, 0.3655, 0.4205], ["O", 0.0432, 0.9413, 0.4409], ["O", 0.5054, 0.0882, 0.5348], ["O", 0.286, 0.0201, 0.5304], ["Mg", 0.0832, 0.2289, 0.6842], ["Mg", 0.6529, 0.7789, 0.9638], ["Si", 0.7832, 0.2435, 0.5363], ["O", 0.3373, 0.7279, 0.23], ["Mg", 0.5311, 0.6542, 0.6028], ["O", 0.178, 0.7237, 0.4369], ["Mg", 0.2987, 0.6674, 0.5574], ["Si", 0.0632, 0.9786, 0.3105], ["Si", 0.5317, 0.4089, 0.728], ["O", 0.1144, 0.9116, 0.6975], ["Mg", 0.0321, 0.8262, 0.0735], ["Mg", 0.3946, 0.1822, 0.8041], ["O", 0.952, 0.9697, 0.0408], ["O", 0.1352, 0.2591, 0.2886], ["Si", 0.8522, 0.0848, 0.7079], ["Mg", 0.1403, 0.4052, 0.2087], ["O", 0.3307, 0.183, 0.1596], ["O", 0.8285, 0.9489, 0.7075], ["O", 0.382, 0.6687, 0.0109]]}, "run_times": ["r²SCAN and HSE06 on the channel's crystal in our DFT code (8 atoms): 26 s on 16 vCPUs (Intel Xeon).", "melt, quench and vibrations of the glass with PET-MAD, 6 runs (132 atoms): 2,830 to 3,625 s each on 4 vCPUs (AMD EPYC).", "r²SCAN relaxation of the glass in our DFT code, 6 runs (132 atoms): 139 to 285 s each on 16 vCPUs (AMD EPYC, Intel Xeon).", "levels of the glass in our DFT code, once with HSE06 and twice with dielectric-dependent PBE0, 6 runs (132 atoms): 309 to 537 s each on 16 vCPUs (AMD EPYC, Intel Xeon).", "melt and quench of the insulator on the channel with PET-MAD, 9 runs (247 atoms): 826 to 21,298 s each on 16 vCPUs (AMD EPYC, Intel Xeon).", "r²SCAN relaxation of the stack in our DFT code, 9 runs (247 atoms): 110 to 315 s each on 16 vCPUs (AMD EPYC, Intel Xeon).", "melt and quench of the insulator on the channel with PET-MAD, with no result as it passed its time limit: 21,604 s on 16 vCPUs (AMD EPYC)."]}